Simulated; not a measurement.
{"formula": "CuAlTeS", "space_group": "Cc", "property": "point defect", "of": {"defect": "S on Te's site"}, "method": {"name": "HSE06 supercell at one k-point, with the atoms held where r²SCAN left them after a search in PBEsol, and corrected for its size", "program": "VASP 6.6.1, with our DFT code for the band gap and the permittivities, and pydefect 0.10.1 for the correction"}, "notes": ["Charges from +2 to −4 were calculated, in a supercell of 48 atoms whose images lie 10.5 Å apart. There, at one mean-value k-point, away from Γ, VASP relaxed 25 defect structures with PBEsol, and then, with r²SCAN, the best at each charge that the defect held. A relaxation stops, often at its first step in the second functional, once it is predicted to gain under 4 meV more in the first or 8 meV in the second, and that gain is counted. One that runs out of steps may have up to 50 meV left. The size correction (after Kumagai and Oba) uses a static permittivity of 9.3 to 9.8 by axis.", "An electron that might trap itself beside it wasn't sought. Only the nearest neighbours are listed, so longer bonds may be left out.", "The remaining notes are on the crystal's structure and ground state.", "r²SCAN puts Cu's and Ag's filled d levels too high, so such a compound's gap is typically 0.6 to 1.1 eV too narrow, and can close."], "caution": "Some of these results are doubtful; see the notes after them.", "structure": {"cell": {"a": 8.003, "b": 8.001, "c": 6.83, "beta": 124.73}, "sites": [["Cu", "4a", 0, 0.1511, 0], ["Al", "4a", 0.0449, 0.3941, 0.4986], ["Te", "4a", 0.148, 0.121, 0.7497], ["S", "4a", 0.15, 0.3788, 0.249]], "relaxed_in": "r²SCAN", "starting_structure": "a calculated one from the Open Quantum Materials Database"}, "values": {"host_band_gap_eV": 2.48, "stable_charges": [0, -2], "transition_levels": [{"charges": "0/-2", "above_valence_band_eV": 2.46, "below_conduction_band_eV": 0.02}]}, "ground_state": {"method": "r²SCAN", "program": "our DFT code", "energy_above_hull_meV_per_atom": 45, "magnetic_order": "none"}, "notes_on_the_results": {"notes": ["VASP then ran HSE06 on three of the defect's structures and on the perfect cell, with the atoms held. Those are the states that were stable in r²SCAN or might become so, and the hybrid hasn't tested any other charge. The valence-band top is the perfect cell's highest level, moved by r²SCAN's step from its k-point to the true top, and the gap of 2.5 eV is HSE06's by our DFT code. These values leave out spin–orbit coupling, which narrows the ground state's gap by 0.02 eV.", "As the Fermi level rises through the gap, the defect's charge goes from 0 to −2. (0/−2) lies 2.46 eV above the valence-band top and 0.02 eV below the conduction-band bottom. It takes more than one electron at once (negative U), and there the charge −1 lies 0.19 eV higher. No positive state was found to be stable in the gap.", "Counting from the valence-band top, the study from r²SCAN's energies, in the same gap, has (0/−2) at 2.37 eV.", "At a charge of 0, it has 2 Al at 2.32 Å and 2 Cu at 2.36 to 2.41 Å, where Te had 2 Cu at 2.59 Å and 2 Al at 2.61 Å. At a charge of −2, it has 2 Al at 2.21 to 2.49 Å and 2 Cu at 2.29 to 2.36 Å, where Te had 2 Cu at 2.59 Å and 2 Al at 2.61 Å, and lies 0.4 Å off the site, and one Cu atom has moved 1.4 Å off its site.", "At a charge of −3 and −4 at least one starting structure didn't settle, or rearranged the whole cell, and is left out. That near the conduction-band bottom, and at so high a charge, (0/−2) may not lie in the gap at all, given the error of the correction for the cell's size.", "HSE06 often makes so wide a gap too narrow, by a few tenths of an eV or, in the widest, by over 2 eV, so levels may lie further from one edge or both than is given, and one just inside the true gap may be missed."], "on_the_method": {"known_error": "This sort of defect wasn't checked systematically, but donors' levels deeper than 0.1 eV were 0.3 eV from measured ones on average, and anion vacancies' 0.5 eV."}}, "run_times": {"this_property": ["Our DFT code, r²SCAN single point (8 atoms, 60 k-points): 6 s on 4 vCPUs (AMD EPYC 9R45).", "Our DFT code, HSE06 single point with band energies (8 atoms, 60 k-points, bands at 2 k-points): 96 s on 16 vCPUs (Intel Xeon).", "Our DFT code, r²SCAN single point with band energies (8 atoms, 5×5×5 k-mesh, bands at 4 k-points): 8 s on 4 vCPUs (AMD EPYC 9R45).", "Our DFT code, r²SCAN DFPT Γ-point phonons, permittivity and Born charges with their ground state (8 atoms, 80 k-points, 288-point k-mesh for the density and further k-points of its own for the field's response): 86 s on 16 vCPUs (AMD EPYC).", "pydefect, finite-size charge corrections, 27 runs: 2 to 3 s each on 4 vCPUs (AMD EPYC), summing to 64 s.", "Its runs, timed or not, include those on the perfect crystal, and the semilocal search for the defect's structures."]}}